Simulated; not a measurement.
{"formula": "YPd7As2", "space_group": "I4/mmm", "property": "electric field gradients and quadrupole couplings", "method": {"name": "r²SCAN", "program": "dft", "known_error": "In our tests on 74 crystals, 83 quadrupole couplings of various elements lay typically 10% from the measured ones, and within 25% four times in five, though small ones can be far off."}, "notes": ["The gradients are for atoms at rest. Vzz is the tensor's principal value of largest size. A coupling is the size of eQVzz/h, for the isotope's tabulated quadrupole moment Q (Stone, IAEA, INDC(NDS)-0833, 2021). A site's number counts its element's sites in the structure's order."], "caution": "Some of these results are doubtful; see the notes after them.", "structure": {"cell": {"a": 4.102, "c": 20.137}, "sites": [["Y", "2a", 0, 0, 0], ["Pd", "2b", 0, 0, 0.5], ["Pd", "4d", 0, 0.5, 0.25], ["Pd", "8g", 0, 0.5, 0.1039], ["As", "4e", 0, 0, 0.326]], "relaxed_in": "r²SCAN", "starting_structure": "a calculated one from the Alexandria database"}, "values": {"sites": {"Y": {"Vzz_1e21_V_per_m2": -0.45, "asymmetry": 0.0}, "Pd1": {"Vzz_1e21_V_per_m2": null}, "Pd2": {"Vzz_1e21_V_per_m2": null}, "Pd3": {"Vzz_1e21_V_per_m2": null}, "As": {"Vzz_1e21_V_per_m2": 2.52, "asymmetry": 0.0, "Vzz_axis": "along c", "isotope": "75As", "quadrupole_coupling_size_MHz": 18.9, "highest_NQR_line_MHz": 9.46}}}, "ground_state": {"method": "r²SCAN", "program": "dft", "energy_above_hull_meV_per_atom": 23, "magnetic_order": "none"}, "notes_on_the_results": {"notes": ["In 10²¹ V/m², Vzz comes out as −9.08 (asymmetry 0.00) at Pd1, −0.1 (asymmetry 0.00) at Pd2 and −1.26 (asymmetry 0.37) at Pd3. That isn't given as a value, since it's what is left of large parts that cancel, on which our codes have disagreed.", "At As, a coarser mesh of k-points changes the gradient by 6%.", "By Löwdin's projections, As's p orbital along the axis of Vzz holds 1.17 electrons, and the two across it 1.20 each on average. These counts move charge from anions to cations, so they compare only between sites with like neighbours, and to about 0.03 electron. In our tests an imbalance of under 0.2 electron followed the gradient poorly.", "At Y, a coarser mesh of k-points may change the gradient by up to a quarter, or by 0.04 × 10²¹ V/m² where it is small."]}, "run_times": {"this_property": ["r²SCAN single point with electric field gradients, 2 runs (10 atoms): 12 s (1,152 k-points) and 17 s (2,304 k-points) on 16 vCPUs (AMD EPYC).", "r²SCAN single point (10 atoms, 576 k-points): 27 s on 4 vCPUs (AMD EPYC).", "Together these used 9.5 vCPU-minutes."]}}